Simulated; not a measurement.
{"formula": "Al5As3S3", "space_group": "Pmm2", "property": "spin–orbit splittings at the band edges", "method": {"name": "r²SCAN with spin–orbit coupling", "program": "dft", "known_error": "In our tests on 11 semiconductors with no atom heavier than tellurium, r²SCAN's split-off energies were typically 5% under the measured ones (in Carrier and Wei, arXiv:cond-mat/0403409), while its gaps are usually too narrow, and its spin splittings have had only one test against measurement (Sakano et al., arXiv:1205.3005)."}, "notes": ["The bands, and so the gap, were made self-consistent with spin–orbit coupling, with no atom moved.", "The remaining notes are on the crystal's structure and ground state.", "The gap in r²SCAN is typically 20 to 30% too narrow, by our tests."], "structure": {"cell": {"a": 3.878, "b": 11.617, "c": 5.583}, "sites": [["Al", "1a", 0, 0, 0], ["Al", "2g", 0, 0.3462, 0.0311], ["Al", "2h", 0.5, 0.1755, 0.5045], ["As", "1c", 0.5, 0, 0.2621], ["As", "2g", 0, 0.178, 0.7641], ["S", "1b", 0, 0.5, 0.8066], ["S", "2h", 0.5, 0.3367, 0.2687]], "relaxed_in": "r²SCAN", "starting_structure": "a calculated one, made by putting other elements into a structure from the Materials Project or the Crystallography Open Database and relaxing it with the learned potential PET-OMat"}, "values": {"r²SCAN_gap_without_the_coupling_eV": 1.97, "r²SCAN_gap_with_the_coupling_eV": 1.96, "valence_top_at": "Γ", "conduction_bottom_at": "Γ", "valence_spin_splitting_meV": 0, "valence_spin_splitting_coefficient_α_eV_Å": 0.15, "conduction_spin_splitting_meV": 0, "conduction_spin_splitting_coefficient_α_eV_Å": "under 0.05"}, "ground_state": {"method": "r²SCAN", "program": "dft", "energy_above_hull_meV_per_atom": 25, "magnetic_order": "none"}, "notes_on_the_results": {"notes": ["Without the coupling, neither edge is a threefold level that lies clear of the other bands, so no split-off energy is given.", "Spins at the valence edge: the band's two branches lie within 1 meV of each other. Near Γ they part by 2αk, with a linear coefficient α of 0.15 eV Å along [1 0 0] and next to nothing across it. The spins keep mostly to one axis, along [0 1 0]. Their component along it makes up 100% of their squared length, with each direction of k weighted by its splitting squared. Rashba's pattern makes up 46% of the spins' squared length, with the same weights.", "Spins at the conduction edge: the band's two branches lie within 1 meV of each other. Near Γ they have no splitting that is linear in k, or one with a coefficient under 0.05 eV Å. The fit gives about 0.006, which is too small to be resolved here."]}, "run_times": {"this_property": ["r²SCAN+SOC single point with band energies (11 atoms, 32 k-points, with a search for the band edges over many further k-points): 47 s on 16 vCPUs (AMD EPYC)."]}}